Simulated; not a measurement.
{"formula": "Rh3PtGe4", "space_group": "Pm", "property": "optical response and colour of a metal", "method": {"name": "r²SCAN", "program": "dft", "known_error": "In our tests on 21 metals, its reflectance near 633 nm missed the measured one by 4 percentage points in the median, but by 19 to 28 in copper, TiN and AuAl₂, and in an earlier test by 38 in VN."}, "notes": ["The spectrum is that of independent particles, without local fields or spin–orbit coupling. The free electrons' damping isn't calculated, but taken as 0.1 eV. The transitions between bands are smeared by 0.1 eV, and their lifetimes, which would smooth peaks and dips, are left out.", "A reflectance is a flat surface's at normal incidence, and the colour is that of its mirror reflection in daylight. They and ε are means over polarisations. The film is free-standing and has that mean ε, and the sunlight is AM1.5G. The sphere is far smaller than the wavelength, and a value for a range is a mean over photon energy.", "The lowest plasmon is taken as the first energy at which ε₁ rises through zero with an ε₂ under 2, or under 5 if that zero is sharp. The strongest peak of energy loss can lie far higher. Over 8 eV ε₁ often grazes zero, so the plasmon can be many eV wide, and another zero could have counted. Its energy hasn't been tested against measurement."], "values": {"unscreened_plasma_energy_of_free_electrons_eV": 3.64, "least_unscreened_plasma_energy_over_polarisations_eV": 1.85, "polarisation_of_plasmon_and_onset": "in the direction in which the crystal conducts best", "lowest_plasmon_eV": 19.69, "interband_onset_eV": null, "reflectance_percent": {"450 nm": 50, "550 nm": 51, "633 nm": 50, "650 nm": 50}, "permittivity_at_633_nm": {"ε1": 14, "ε2": 21}, "interband_ε2": {"0.5 eV": 12, "0.75 eV": 11, "1 eV": 11, "1.25 eV": 13, "1.5 eV": 14, "2 eV": 21, "3 eV": 16, "5 eV": 12}, "colour_CIELAB": {"L*": 77, "a*": -2, "b*": 1, "C*": 2}, "sunlight_absorbed_by_an_opaque_piece_percent": 51, "daylight_through_a_10_nm_film_percent": 20, "width_of_hyperbolic_range_eV": 0.22, "absorption_of_a_small_sphere_in_water_um2_per_um3": {"400 to 700 nm": 10, "700 to 1350 nm": 3.9}, "mean_interband_ε2_from_800_to_2500_nm": 12}, "structure": {"cell": {"a": 5.601, "b": 3.467, "c": 6.354, "beta": 90.26}, "sites": [["Rh", "1a", 0, 0, 0], ["Rh", "1a", 0.4993, 0, 0.9065], ["Rh", "1b", 0.5009, 0.5, 0.5023], ["Pt", "1b", 0.0025, 0.5, 0.4065], ["Ge", "1a", 0.3198, 0, 0.2723], ["Ge", "1a", 0.807, 0, 0.6364], ["Ge", "1b", 0.1966, 0.5, 0.7833], ["Ge", "1b", 0.6887, 0.5, 0.1274]], "relaxed_in": "r²SCAN", "starting_structure": "a calculated one from the Open Quantum Materials Database"}, "ground_state": {"method": "r²SCAN", "program": "dft", "energy_above_hull_meV_per_atom": 0, "magnetic_order": "none"}, "notes_on_the_results": {"notes": ["The free electrons' plasma energy is 3.64 eV (5.4 along b, 2.7 along c and 1.8 along a). The plasmon is given for light polarised in the direction in which the crystal conducts best. That polarisation's ε₁ first rises through zero at 1.06 eV, but with an ε₂ of 13 that is too damped to count as a plasmon. The lowest zero that is sharp, or has little loss, is the plasmon at 19.69 eV.", "Up to 8 eV, the mean ε₂ of the transitions between bands has a local peak of 22 at 2.3 eV. For light polarised in the direction in which the crystal conducts best, the ε₂ of the transitions between bands is already over 1 at 0.3 eV, the lowest energy that is looked at, so no onset is given. A clear window, in which it stays under 1 just above the plasmon, is looked for only where the plasmon lies under 5 eV.", "At 633 nm, by axis, ε is 5.6 + 22i along b, 17 + 29i nearly perpendicular to the ab plane and 19 + 13i at 9° from a. Depending on the polarisation, the reflectance runs from 44 to 55%, a contrast of 10 points by the unrounded values.", "The absorption of a small sphere of it in water has no strong, clear peak between 0.5 and 5 eV, but rises to 39 μm² per μm³ by 5 eV. The sphere's plasmon needs ε₁ near −3.5 and a small ε₂.", "From 0.65 eV to 0.87 eV the crystal is hyperbolic: ε₁ is negative for one polarisation and positive for another, and in both larger in size than ε₂. The loss matters least at 0.79 eV, where ε is −22 + 14i along b and 13 + 8.7i nearly perpendicular to the bc plane. Its lower end is set by the positive ε₁, and just beyond it ε is 9.7 + 9.8i at 8° from a. Its upper end is set by the negative ε₁, and just beyond it ε is −12 + 13i along b."]}, "run_times": {"this_property": ["r²SCAN single point with independent-particle optics (8 atoms, 480 k-points, 240-point k-mesh for the optics, 122 bands, k·p interpolation between the k-points): 2.4 min on 4 vCPUs (AMD EPYC)."]}}